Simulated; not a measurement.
{"formula": "Cs2BaU2Se7", "space_group": "I4/mmm", "property": "orbital make-up of the electronic states", "method": {"name": "r²SCAN+rVV10, with Löwdin's projections of the states", "program": "our DFT code", "known_error": "In our tests on 61 crystals, our DFT code and VASP agreed within 0.05 eV on a centre and 1 point on a share nine times in ten, but another choice of orbitals often changes a share by 10 to 60% of itself, and typically moves a centre by 0.1 eV, or by 0.3 for an early metal's d and 0.7 for a metal's p."}, "notes": ["Our DFT code projects the states on free atoms' orbitals, made orthogonal by Löwdin's method, and our own script averages over energy, so counts and shares are approximate.", "A shell's centre is the mean energy of the middle 80% of its filled states, over all its element's atoms, and its marks are the means around their 10% and 90% points. Its count includes its share of the bonds, so a formally empty shell has one too.", "Energies are from the valence-band top, and states are counted down to −12 eV, or −17 for Cs 5p, Ba 5p, U 6d and Se 4p. A shell may have gaps between its marks, so its centre is a mean and needn't be a level. Weight in a distant band can pull a mark far out, and the centre too.", "In reality the 5f states of U are much changed by spin–orbit coupling and by correlation, which are left out, so their figures are only a rough guide.", "The shares of the highest filled and the lowest empty state are means over any states that are degenerate with them. Those within 0.3 eV can differ, since a flatter band nearby can outweigh that state.", "The rest of the states lies in shells that aren't named, such as most elements' outer s, or in no orbital, as between the atoms. Most metals' empty p shells aren't projected on, so their neighbours' counts and shares take in part of that weight.", "The empty d shell of Ba is projected on for the shares, and not for the counts.", "The empty d shell of Cs isn't projected on, so the other atoms' shares take in part of that weight.", "The d shells of Ba and U are wide enough to take in part of the neighbours' states, so their weight in the filled states can be too high.", "These states are calculated without spin–orbit coupling, which would split Ba 5p, Cs 5p and Se 4p.", "The remaining notes are on the crystal's structure and ground state.", "A partly filled 5f shell has several states in r²SCAN, and a calculation can end in one that is up to 0.1 eV per atom above the lowest, with another gap and another ranking of the magnetic orders.", "The ground state's moments on uranium are the spins alone, without the orbital moments that spin–orbit coupling brings. The real moments on uranium, and their order, may be quite different, or they may vanish.", "r²SCAN puts the filled 5f levels of uranium too high and the empty ones too low, so the real gap may be much wider than r²SCAN's.", "With spin–orbit coupling a gap in r²SCAN+rVV10 is usually too narrow, so it needn't be nearer the real one than the gap without.", "r²SCAN+rVV10 can choose the wrong magnetic order, or give one to a crystal that really has none."], "caution": "The crystal's structure or ground state is in some doubt; see the notes after the results.", "structure": {"cell": {"a": 5.45, "c": 28.36}, "sites": [["Cs", "4e", 0, 0, 0.1844], ["Ba", "2a", 0, 0, 0], ["U", "4e", 0, 0, 0.4039], ["Se", "2b", 0, 0, 0.5], ["Se", "4e", 0, 0, 0.3125], ["Se", "8g", 0, 0.5, 0.0861]], "relaxed_in": "r²SCAN+rVV10", "starting_structure": "a calculated one from the Alexandria database"}, "values": {"filled_shells": {"Cs 5p": {"electrons_per_atom": 6.0, "centre_eV": -7.85, "lower_mark_eV": -7.9, "upper_mark_eV": -7.8}, "Ba 5p": {"electrons_per_atom": 6.0, "centre_eV": -13.46, "lower_mark_eV": -13.6, "upper_mark_eV": -13.0}, "U 6d": {"electrons_per_atom": 2.8, "centre_eV": null, "lower_mark_eV": null, "upper_mark_eV": -1.5}, "U 5f": {"electrons_per_atom": 2.9, "centre_eV": -1.02, "lower_mark_eV": -2.2, "upper_mark_eV": -0.4}, "Se 4p": {"electrons_per_atom": 4.6, "centre_eV": -1.87, "lower_mark_eV": -3.5, "upper_mark_eV": -0.7}}, "shares_within_0.3_eV_of_the_valence_band_top_percent": {"Se 4p": 89, "U 5f": 8, "Ba 5d": 1, "the rest": 1}, "shares_within_0.3_eV_of_the_conduction_band_bottom_percent": {"U 5f": 79, "Se 4p": 12, "U 6d": 5, "the rest": 3}, "shares_of_the_highest_filled_state_percent": {"Se 4p": 97, "U 5f": 2, "the rest": 1}, "shares_of_the_lowest_empty_state_percent": {"U 5f": 81, "Se 4p": 9, "U 6d": 6, "the rest": 4}}, "ground_state": {"method": "r²SCAN+rVV10", "program": "our DFT code", "energy_above_hull_meV_per_atom": 21, "magnetic_order": "antiferromagnetic"}, "notes_on_the_results": {"notes": ["Part of U 6d lies far down, among the s bands, which pull its lower mark down to −12.2 eV, and can pull its centre too, which comes out at −4.22 eV, so neither is given as a value.", "The highest energy at which Cs 5p holds most of the states is −7.78 eV, and the next band begins 3.55 eV above that. The highest energy at which Ba 5p holds most of the states is −13.38 eV, and the next band begins 0.40 eV above that.", "The remaining notes are on the crystal's structure and ground state.", "The ground state's band edges weren't searched for again with spin–orbit coupling, so its gap with that may be too wide."]}, "run_times": {"this_property": ["Our DFT code, r²SCAN+rVV10 single point with density of states, 2 runs (24 atoms, 4×4×4 k-mesh, 8×8×8 k-mesh for the density of states, spin-polarised): 3.5 to 7.0 min each on 16 vCPUs.", "Of these, the runs added for the analysis of the shells (methods run: r²SCAN+rVV10) used 56 vCPU-minutes.", "Of these, the runs added for the analysis of the band edges (methods run: r²SCAN+rVV10) used 1.9 vCPU-hours.", "A calculation may also rest on runs that weren't added for it."]}}